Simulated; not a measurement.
{"formula": "CoSi3P3", "space_group": "P2_1", "property": "Bader charges", "method": {"name": "r²SCAN, with Bader's analysis of the density", "program": "our DFT code", "known_error": "In our tests on over 100 crystals, our DFT code's and VASP's mean charges of an element differed by 0.01 e in the median, and by about 0.3 e at most, in perchlorates, where our DFT code's match a calculation with all the electrons."}, "notes": ["Sites are numbered by element in the order of the structure's list, and are given only where an element's atoms differ by 0.05 e or more.", "A Bader charge is not an oxidation state: in a salt it's usually smaller, and in an alloy it also counts how the atoms share the space.", "Our own script averages the atoms' charges, and gives any maximum of the density on a bond between two like atoms of a non-metal or metalloid to those atoms.", "The remaining notes are on the crystal's structure and ground state.", "The gap in r²SCAN is typically 20 to 30% too narrow, by our tests."], "values": {"mean_charges_e": {"Co": -0.26, "Si": 1.46, "P": -1.37}, "charges_of_unlike_sites_e": {"Co1": -0.23, "Co2": -0.28, "Si1": 1.98, "Si2": 0.96, "Si3": 1.36, "Si4": 1.49, "Si5": 1.48, "Si6": 1.47, "P1": -1.35, "P2": -1.39, "P3": -1.4, "P4": -1.35, "P5": -1.08, "P6": -1.66}, "mean_basin_volumes_Å3": {"Co": 12.2, "Si": 10.6, "P": 21.1}}, "structure": {"cell": {"a": 5.903, "b": 5.712, "c": 12.747, "beta": 90.09}, "sites": [["Co", "2a", 0.0077, 0, 0.3784], ["Co", "2a", 0.4811, 0.0687, 0.8852], ["Si", "2a", 0.0633, 0.5362, 0.9276], ["Si", "2a", 0.0792, 0.3691, 0.4542], ["Si", "2a", 0.1734, 0.505, 0.1805], ["Si", "2a", 0.3613, 0.9502, 0.4272], ["Si", "2a", 0.3723, 0.9707, 0.7227], ["Si", "2a", 0.473, 0.9374, 0.1717], ["P", "2a", 0.0253, 0.1264, 0.6738], ["P", "2a", 0.124, 0.1422, 0.9264], ["P", "2a", 0.1315, 0.1106, 0.2196], ["P", "2a", 0.3463, 0.5777, 0.6797], ["P", "2a", 0.4134, 0.6971, 0.9507], ["P", "2a", 0.4391, 0.5527, 0.4277]], "relaxed_in": "r²SCAN", "starting_structure": "a calculated one from the Materials Project"}, "ground_state": {"method": "r²SCAN", "program": "our DFT code", "energy_above_hull_meV_per_atom": 0, "magnetic_order": "none"}, "run_times": {"this_property": ["Our DFT code, r²SCAN single point with Bader charges (28 atoms, 100 k-points): 31 s on 16 vCPUs (AMD EPYC)."]}}